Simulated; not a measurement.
{"formula": "YAl7N8", "space_group": "Cm", "property": "core-level binding energy in X-ray photoemission", "of": {"line": "Y 3d5/2"}, "method": {"name": "HSE06 without the valence electrons' spin–orbit coupling, with a core electron taken out of one atom in a supercell of 64 atoms, and the valence electrons relaxed (ΔSCF)", "program": "dft", "known_error": "In our tests without moments, this calculation in HSE06 put 15 measured lines of elements past Ti too low by 0.4 to 2.8 eV, so only differences between one element's crystals should be set against measurements."}, "notes": ["The hole leaves the supercell charged. The DFT code adds 0.50 eV for its periodic images, with the electrons' permittivity of 4.6 to 4.7 that it gives in r²SCAN.", "Counted from the valence band's top, an energy tells as much of that top as of the atom's charge, and a spectrum that is counted from the Fermi level would lie higher.", "The energies are the calculation's own, with no measured line to set their scale. In the supercell, the DFT code's search for a lower state of the electrons was off. Satellites, vibrations and surfaces are left out.", "The remaining notes are on the crystal's structure and ground state.", "The gap in r²SCAN is typically 20 to 30% too narrow, by our tests."], "structure": {"cell": {"a": 10.182, "b": 6.377, "c": 7.505, "beta": 132.21}, "sites": [["Y", "2a", 0, 0, 0], ["Al", "2a", 0.0957, 0, 0.6747], ["Al", "2a", 0.5066, 0, 0.017], ["Al", "2a", 0.5782, 0, 0.6701], ["Al", "4b", 0.2526, 0.2555, 0.5069], ["Al", "4b", 0.3453, 0.2474, 0.1841], ["N", "2a", 0.219, 0, 0.0078], ["N", "2a", 0.285, 0, 0.6752], ["N", "2a", 0.7011, 0, 0.0124], ["N", "2a", 0.7467, 0, 0.6391], ["N", "4b", 0.0348, 0.2706, 0.1953], ["N", "4b", 0.4445, 0.2547, 0.5126]], "relaxed_in": "r²SCAN", "starting_structure": "an ordered model of a disordered alloy, made by putting other elements into a structure from the Materials Project or the Crystallography Open Database and relaxing it with the learned potential PET-OMat"}, "values": {"binding_energy_from_the_valence_band_top_eV": 152.29, "counted_from": "the valence band's top"}, "ground_state": {"method": "r²SCAN", "program": "dft", "energy_above_hull_meV_per_atom": 152, "magnetic_order": "none"}, "notes_on_the_results": {"notes": ["The same calculation in plain r²SCAN gives 154.21 eV. Part of that difference is the core's own, and alike in all of the element's crystals."]}, "run_times": {"this_property": ["HSE06 single point (16 atoms, 32 k-points): 14 s on 16 vCPUs (AMD EPYC).", "r²SCAN DFPT permittivity and Born charges with their ground state (16 atoms, 45 k-points, further k-points of its own for the field's response): 10 s on 16 vCPUs (AMD EPYC).", "pydefect, image-charge correction: 2 s on 4 vCPUs (Intel Xeon).", "HSE06 ΔSCF core-level binding energy from a ground state and a spin-polarised core-hole run (64 atoms, 8 k-points): 11 min on 16 vCPUs (AMD EPYC).", "r²SCAN single point (16 atoms, 32 k-points): 8 s on 4 vCPUs (AMD EPYC).", "r²SCAN ΔSCF core-level binding energy from a ground state and a spin-polarised core-hole run (64 atoms, 8 k-points): 44 s on 16 vCPUs (AMD EPYC).", "Together these used 3.3 vCPU-hours."]}}